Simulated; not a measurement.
{"formula": "BaCa(SO4)2", "space_group": "P-3m1", "property": "electronic permittivity and Born charges", "method": {"name": "HSE06 perturbation theory, with the ions held, on the structure from r²SCAN", "program": "dft", "known_error": "In our tests of HSE06 on 19 crystals without moments, the electronic permittivity was typically 2% from the measured one, and at worst 35% too low."}, "notes": ["The indices and the reflectance, at normal incidence, hold well below the gap and above the vibrations, and the polarisability is by Clausius and Mossotti's relation. A single permittivity is a mean over directions, and the single index and the reflectance follow from the mean electronic permittivity. The principal indices are listed lowest first, and the birefringence is their spread.", "Tensors have x along a and y in the plane of a and b, and a Born tensor is that of the atom at its site's listed position, with a row for each direction of the field. An element's sites are numbered in the structure's order.", "The remaining notes are on the crystal's structure and ground state.", "The gap in r²SCAN is typically 20 to 30% too narrow, by our tests."], "caution": "Some of these results are doubtful; see the notes after them.", "values": {"electronic_permittivity": 2.35, "refractive_index": 1.53, "principal_refractive_indices": [1.522, 1.537, 1.537], "birefringence": 0.015, "reflectance_below_the_gap": 0.044, "electronic_polarisability_Å3_per_formula_unit": 14.1, "electronic_permittivity_tensor": [[2.36, 0, 0], [0, 2.36, 0], [0, 0, 2.32]], "born_charges_e": [{"site": "Ba", "mean": 2.6, "tensor": [[2.67, 0, 0], [0, 2.67, 0], [0, 0, 2.47]]}, {"site": "Ca", "mean": 2.69, "tensor": [[2.48, 0, 0], [0, 2.48, 0], [0, 0, 3.11]]}, {"site": "S", "mean": 3.57, "tensor": [[3.82, 0, 0], [0, 3.82, 0], [0, 0, 3.07]]}, {"site": "O1", "mean": -1.41, "tensor": [[-1.2, 0, 0], [0, -1.2, 0], [0, 0, -1.81]]}, {"site": "O2", "mean": -1.6, "tensor": [[-2.15, 0.72, 0.45], [0.72, -1.31, -0.26], [0.37, -0.21, -1.35]]}]}, "structure": {"cell": {"a": 5.333, "c": 7.754}, "sites": [["Ba", "1a", 0, 0, 0], ["Ca", "1b", 0, 0, 0.5], ["S", "2d", "1/3", "2/3", 0.2331], ["O", "2d", "1/3", "2/3", 0.0427], ["O", "6i", 0.1823, 0.8177, 0.2961]], "relaxed_in": "r²SCAN", "starting_structure": "a calculated one from the Alexandria database"}, "ground_state": {"method": "r²SCAN", "program": "dft", "energy_above_hull_meV_per_atom": 37, "magnetic_order": "none"}, "notes_on_the_results": {"notes": ["The structure's stability wasn't tested in HSE06. In r²SCAN a vibration at Γ is imaginary, at 42i cm⁻¹."]}, "run_times": {"this_property": ["HSE06 single point (12 atoms, 18 k-points): 7 s on 16 vCPUs (Intel Xeon).", "HSE06 DFPT permittivity and Born charges with their ground state (12 atoms, 18 k-points, further k-points of its own for the field's response): 59 s on 16 vCPUs (Intel Xeon).", "Together these used 18 vCPU-minutes."]}}